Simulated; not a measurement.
{"formula": "ScAlN2", "space_group": "Pmc2_1", "property": "surface energy and band edges", "of": {"face": "(0 1 0)", "termination": "ScN, with Al at 0.95 Å beneath it as cut"}, "method": {"name": "r²SCAN on a slab, with HSE06 for the band edges that are marked so", "program": "dft", "known_error": "In our tests on ten faces, ionisation energies were on average 0.4 eV off in HSE06 and 0.8 in r²SCAN, and up to 1.1 and 1.7 too low (MgO), and seven faces' affinities 0.3 and 0.4 eV off on average, and up to 0.9 and 1.2; the surface energy is untested."}, "notes": ["The band edges are the crystal's own, and leave out the face's states in the gap.", "The cut breaks 12.2 Sc–N (2.14 Å) bonds per nm², for the two new faces together.", "The slab is bare and stoichiometric. A learned potential (PET-OMat) chose its cut and starting positions, from which r²SCAN relaxed it, with its middle held. A reconstruction may have been missed.", "The remaining notes are on the crystal's structure and ground state.", "The gap in r²SCAN is typically 20 to 30% too narrow, by our tests."], "structure": {"cell": {"a": 3.323, "b": 5.904, "c": 4.952}, "sites": [["Sc", "2a", 0, 0.1755, 0], ["Al", "2b", 0.5, 0.3403, 0.4814], ["N", "2a", 0, 0.1831, 0.5643], ["N", "2b", 0.5, 0.3594, 0.1015]], "relaxed_in": "r²SCAN", "starting_structure": "an ordered model of a disordered alloy, made by putting other elements into a structure from the Materials Project or the Crystallography Open Database and relaxing it with the learned potential PET-OMat", "slab": {"atoms": 32, "thickness_A": 23.6, "surface_cell": {"a": 3.32, "b": 4.95, "gamma": 90.0}}}, "values": {"surface_energy_J_per_m2": 1.84, "ionisation_energy_eV": 3.87, "electron_affinity_eV": 0.44, "ionisation_energy_hse06_eV": 4.34, "electron_affinity_hse06_eV": 0.11, "gap_at_face_eV": 1.96, "filled_surface_states_above_valence_top_eV": 0.21, "empty_surface_states_below_conduction_bottom_eV": 1.25, "tensile_surface_stress_averaged_over_directions_N_per_m": 1.3, "outer_atoms_move_out_from_slab_middle_A": {"N": -0.07, "Sc": -0.07}}, "ground_state": {"method": "r²SCAN", "program": "dft", "energy_above_hull_meV_per_atom": 197, "magnetic_order": "none"}, "notes_on_the_results": {"notes": ["The remaining notes are on the crystal's structure and ground state.", "Another structure of this formula, one from the Materials Project in space group Pna2_1, lies 20 meV per atom below the crystal."]}, "run_times": {"this_property": ["The learned potential PET-OMat, first guess at the structure, which DFT may not use (8 atoms): 8 s on 4 vCPUs (Intel Xeon).", "The learned potential PET-OMat, screening and relaxations of candidate slabs, 4 runs (at most 128 atoms): from 31 s (1 face) to 4.2 min (13 faces) on 16 vCPUs, summing to 6.7 min.", "r²SCAN relaxation in a fixed cell, 6 runs (cell with vacuum): from 9 s (24 atoms, 20 k-points, 5 steps) to 18 s (48 atoms, 12 k-points, 5 steps) on 16 vCPUs (AMD EPYC), summing to 88 s.", "r²SCAN single point, 10 runs: from 4 s (8 atoms, 160 k-points) to 40 s (32 atoms, 35 k-points, cell with vacuum) on 4 vCPUs, summing to 2.5 min.", "r²SCAN single point, 7 runs: from 11 s (32 atoms, 20 k-points, cell with vacuum) to 87 s (40 atoms, 170 k-points, cell with vacuum) on 16 vCPUs (AMD EPYC), summing to 3.0 min.", "r²SCAN single point with band energies, 3 runs (cell with vacuum): from 26 s (32 atoms, 35 k-points, bands at 37 k-points) to 35 s (48 atoms, 20 k-points, bands at 28 k-points) on 16 vCPUs (AMD EPYC), summing to 95 s.", "r²SCAN single point with band energies, 2 runs (8 atoms, bands at 1 k-point): 4 s (64 k-points) and 6 s (108 k-points) on 4 vCPUs.", "HSE06 single point with band energies (8 atoms, 64 k-points, bands at 2 k-points): 11 s on 16 vCPUs (AMD EPYC).", "HSE06 single point, 3 runs (cell with vacuum): from 49 s (24 atoms, 12 k-points) to 2.1 min (32 atoms, 9 k-points) on 16 vCPUs (AMD EPYC), summing to 5.0 min.", "Together these used 5.0 vCPU-hours.", "These runs were for 4 cuts of its faces together."]}}